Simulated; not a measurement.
{"formula": "LiSr2(CN2)I3", "space_group": "Fd-3m", "property": "electronic permittivity and Born charges", "method": {"name": "HSE06 perturbation theory, with the ions held, on the structure from r²SCAN", "program": "dft", "known_error": "In our tests of HSE06 on 19 crystals without moments, the electronic permittivity was typically 2% from the measured one, and at worst 35% too low."}, "notes": ["The indices and the reflectance, at normal incidence, hold well below the gap and above the vibrations, and the polarisability is by Clausius and Mossotti's relation.", "Tensors have x along a and y in the plane of a and b, and a Born tensor is that of the atom at its site's listed position, with a row for each direction of the field.", "The structure's stability wasn't tested in HSE06.", "The values leave out spin–orbit coupling.", "The remaining notes are on the crystal's structure and ground state.", "The gap in r²SCAN is typically 20 to 30% too narrow, by our tests.", "With spin–orbit coupling a gap in r²SCAN is usually too narrow, so it needn't be nearer the real one than the gap without."], "caution": "Some of these results are doubtful; see the notes after them.", "values": {"electronic_permittivity": 3.8, "refractive_index": 1.95, "principal_refractive_indices": [1.95, 1.95, 1.95], "birefringence": 0.0, "reflectance_below_the_gap": 0.104, "electronic_polarisability_Å3_per_formula_unit": 26.0, "electronic_permittivity_tensor": [[3.8, 0, 0], [0, 3.8, 0], [0, 0, 3.8]], "born_charges_e": [{"site": "Li", "mean": 1.29, "tensor": [[1.29, -0.02, -0.02], [-0.02, 1.29, -0.02], [-0.02, -0.02, 1.29]]}, {"site": "Sr", "mean": 2.73, "tensor": [[2.73, -0.11, -0.11], [-0.11, 2.73, -0.11], [-0.11, -0.11, 2.73]]}, {"site": "C", "mean": 1.44, "tensor": [[1.44, 1.53, 1.53], [1.53, 1.44, 1.53], [1.53, 1.53, 1.44]]}, {"site": "N", "mean": -2.19, "tensor": [[-2.19, -0.68, -0.68], [-0.68, -2.19, -0.68], [-0.68, -0.68, -2.19]]}, {"site": "I", "mean": -1.27, "tensor": [[-0.99, 0, 0], [0, -1.41, 0.07], [0, 0.07, -1.41]]}]}, "structure": {"origin_choice": 2, "cell": {"a": 15.328}, "sites": [["Li", "16c", 0, 0, 0], ["Sr", "32e", 0.283, 0.283, 0.283], ["C", "16d", 0.5, 0.5, 0.5], ["N", "32e", 0.4536, 0.4536, 0.4536], ["I", "48f", 0.3235, 0.125, 0.125]], "relaxed_in": "r²SCAN", "starting_structure": "a measured one from the Crystallography Open Database"}, "ground_state": {"method": "r²SCAN", "program": "dft", "energy_above_hull_meV_per_atom": 0, "magnetic_order": "none"}, "notes_on_the_results": {"notes": ["Those differ slightly, which adds to the error of any difference between the runs, and can by itself fail a check.", "The field's k-mesh was a little too coarse. So HSE06's response is corrected by two thirds of the change that r²SCAN shows from that mesh to a converged one, since HSE06's electronic permittivity changed by about that share in our tests. Uncorrected, the mean electronic permittivity is 3.77.", "The remaining notes are on the crystal's structure and ground state.", "The ground state's band edges weren't searched for again with spin–orbit coupling, so its gap with that may be too wide."]}, "run_times": {"this_property": ["HSE06 single point (36 atoms, 4 k-points): 26 s on 16 vCPUs (Intel Xeon).", "HSE06 DFPT permittivity and Born charges with their ground state (36 atoms, 4 k-points): 10 min on 32 vCPUs (Intel Xeon).", "r²SCAN DFPT permittivity and Born charges with their ground state (36 atoms, 4 k-points): 56 s on 16 vCPUs (AMD EPYC).", "r²SCAN DFPT permittivity and Born charges with their ground state (36 atoms, 16 k-points, further k-points of its own for the field's response): 42 s on 16 vCPUs (AMD EPYC).", "Together these used 5.9 vCPU-hours."]}}